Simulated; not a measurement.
{"formula": "NH4Fe3(SO4)2(OH)6", "space_group": "C2", "property": "relaxed structure and formation energy", "method": {"name": "r²SCAN+U+rVV10 (U = 2.5 eV on Fe)", "program": "dft", "known_error": "On oxides and halides with a U in our tests, it missed measured formation enthalpies by 0.03 eV per atom and volumes by 2% on average. Its competing phases and elements may have used any of our builds. Put on one zero, their energies agreed within 0.13 meV per atom in nine of ten, but about one magnetic run in fifty ended in another state."}, "notes": ["A learned potential took the relaxation's first steps, and DFT finished it. No distortion of lower symmetry was looked for, except any that an order of spins or orbitals brings, so the crystal may be unstable against one.", "The hull is built from a list of measured and predicted phases of these elements, in the same method. Most of those were relaxed by a learned potential and then loosely by DFT, which in a few left the potential's cell as it was.", "The energies of the metals with a U, and of O₂, F₂ and Cl₂, each have a shift that is fitted to measured formation enthalpies.", "The formation energy leaves out zero-point energy, which matters with so much hydrogen, and in our tests those of compounds rich in N–H bonds lay 0.06 to 0.19 eV per atom below their measured enthalpies.", "A label such as H1 counts that element's sites, in the structure's order.", "Its gap is called direct or indirect in the zone of the magnetic cell, which is twice as large as the crystal's primitive cell and folds its bands.", "In our tests on oxides, the gap in r²SCAN with a U missed measured ones by 0.5 eV on average, and was about as often too wide as too narrow.", "r²SCAN+U+rVV10 can choose the wrong magnetic order, or give one to a crystal that really has none."], "caution": "Some of these results are doubtful; see the notes after them.", "values": {"formation_energy_eV_per_atom": -1.323, "energy_above_hull_meV_per_atom": 2, "band_gap_eV": 2.58, "gap_is_direct": false, "least_direct_gap_eV": 2.62, "density_g_per_cm3": 2.99, "volume_Å3_per_atom": 8.87, "magnetic_order": "antiferromagnetic", "kind_of_order_is_decided_in_this_method": true, "net_moment_μB_per_formula_unit": 0.0, "dimensions_of_bonding": 2, "is_polar": true, "nearest_neighbours_Å": {"H–O": 0.98, "N–H": 1.02, "S–O": 1.47, "Fe–O": 1.97}, "neighbours": {"N": "4 H (2 at 1.02 and 2 at 1.03 Å)", "H1, H2 and H5": "1 O at 0.98 Å, facing 1 O at 1.91 to 1.95 Å (O–H···O 177 to 180°)", "H3": "1 N at 1.03 Å, facing 1 O at 1.80 Å (N–H···O 173°)", "H4": "1 N at 1.02 Å, facing 1 O at 2.05 Å (N–H···O 148°)", "Fe1 and Fe2": "6 O at 1.97 to 2.08 Å [FeO₆ octahedron]", "S": "4 O (1 at 1.47, 1 at 1.48 and 2 at 1.49 Å)", "O1, O2 and O7": "1 H at 0.98 Å and 2 Fe at 1.97 to 2.01 Å (Fe–O–Fe 133 to 135°)", "O3": "1 S at 1.47 Å", "O4, O5 and O6": "1 S at 1.48 to 1.49 Å and 1 Fe at 2.07 to 2.08 Å (S–O–Fe 129 to 130°)"}, "shortest_distances_of_other_pairs_Å": {"Fe–Fe": 3.64}, "lowest_mixture_of_other_formulas": [{"formula": "FeSO4·H2O", "space_group": "C2/c", "share_of_atoms": 0.44, "formation_energy_eV_per_atom": -1.474}, {"formula": "(NH4)2Fe(SO4)2·6H2O", "space_group": "P2_1/c", "share_of_atoms": 0.26, "formation_energy_eV_per_atom": -1.121, "structure_is_from": "the Materials Project"}, {"formula": "FeO(OH)", "space_group": "Pnma", "share_of_atoms": 0.16, "formation_energy_eV_per_atom": -1.494, "structure_is_from": "the Materials Project"}, {"formula": "FeSO4·7H2O", "space_group": "P2_1/c", "share_of_atoms": 0.12, "formation_energy_eV_per_atom": -1.216}, {"formula": "N2", "share_of_atoms": 0.02}], "energy_above_that_mixture_meV_per_atom": 2}, "measured": ["Measured on NH4Fe3(SO4)2(OH)6 (ammoniojarosite, R-3m): density 2.94 g/cm³."], "structure": {"cell": {"a": 12.242, "b": 7.302, "c": 7.102, "beta": 123.07}, "sites": [["N", "2a", 0, 0, 0], ["H", "4c", 0.0133, 0.6999, 0.6909], ["H", "4c", 0.014, 0.2937, 0.6934], ["H", "4c", 0.0256, 0.9198, 0.9109], ["H", "4c", 0.0763, 0.0812, 0.1092], ["H", "4c", 0.1909, 0.4978, 0.7177], ["Fe", "2b", 0, 0.0007, 0.5], ["Fe", "4c", 0.2493, 0.2476, 0.997], ["S", "4c", 0.1925, 0.4972, 0.3121], ["O", "4c", 0.0708, 0.806, 0.7379], ["O", "4c", 0.0736, 0.1905, 0.7348], ["O", "4c", 0.1075, 0.4953, 0.3983], ["O", "4c", 0.1653, 0.6626, 0.1716], ["O", "4c", 0.1676, 0.3303, 0.1734], ["O", "4c", 0.1687, 0.9984, 0.4974], ["O", "4c", 0.233, 0.4983, 0.8806]], "relaxed_in": "r²SCAN+U+rVV10 (U = 2.5 eV on Fe)", "before_relaxation": {"source": "a calculated one from the Materials Project", "space_group": "R3m", "cell": {"a": 7.442, "c": 17.693}, "sites": [["N", "3a", 0, 0, 0], ["H", "3a", 0, 0, 0.058], ["H", "9b", 0.134, 0.866, 0.553], ["H", "9b", 0.1939, 0.8061, 0.1104], ["H", "9b", 0.2587, 0.7413, 0.6463], ["Fe", "9b", 0.1665, 0.8335, 0.8349], ["S", "3a", 0, 0, 0.3067], ["S", "3a", 0, 0, 0.6954], ["O", "3a", 0, 0, 0.3899], ["O", "3a", 0, 0, 0.6122], ["O", "9b", 0.1095, 0.8905, 0.7241], ["O", "9b", 0.1281, 0.8719, 0.1386], ["O", "9b", 0.2046, 0.7954, 0.5319], ["O", "9b", 0.2239, 0.7761, 0.9447]]}}, "notes_on_the_results": {"notes": ["The crystal's relaxation began in space group R3m with 30 atoms in the primitive cell, and didn't keep that symmetry.", "Through its 6 O, each Fe shares corners with 4 Fe (Fe–O–Fe 133 to 135°) and 2 S. Through its 4 O, S shares corners with 3 Fe. That count leaves out N.", "The strongest bonds, judged by their lengths, form layers and separate NH₄ groups, and the shortest contact between those is H–O at 1.80 Å. Between atoms other than H it is N–O at 2.83 Å.", "The formation energy is relative to N₂ molecules, H₂ molecules, Fe's fitted energy, orthorhombic S₈ and O₂'s fitted energy.", "Another structure of this formula, one from the Materials Project in space group R3m, lies 3 meV per atom above the crystal, which counts as a tie, and has nearly the same volume.", "In rougher runs, whose k-points may differ, another magnetic order lies only 0.3 meV per Fe above the one that is given, and has a gap in r²SCAN+U+rVV10 that is about 0.3 eV narrower.", "Occupations of the d shells' natural orbitals, out of 1 for each spin, with U = 2.5 eV on Fe: Fe2, majority 1.00 × 3, 0.99 × 2 and minority 0.27, 0.21, 0.10, 0.09, 0.04; Fe1, majority 1.00 × 3, 0.99 × 2 and minority 0.27, 0.21, 0.10, 0.09, 0.04."]}, "run_times": {"relaxation_and_ground_state": ["The learned potential PET-OMat, first guess at the structure, which DFT may not use (30 atoms): 19 s on 4 vCPUs (AMD EPYC).", "r²SCAN+U+rVV10 single point, 3 runs (30 atoms, 50 k-points): from 12 s to 21 s (both of those: spin-polarised) on 4 vCPUs, summing to 51 s.", "r²SCAN+U+rVV10 single point, 21 runs (spin-polarised, light settings): from 12 s (30 atoms, 50 k-points) to 71 s (60 atoms, 64 k-points) on 16 vCPUs, summing to 12 min.", "r²SCAN+U+rVV10 relaxation, 2 runs (30 atoms, spin-polarised): 69 s (50 k-points, 8 steps) and 85 s (4×4×4 k-mesh, 9 steps) on 4 vCPUs (Intel Xeon 6975P-C).", "r²SCAN+U+rVV10 relaxation (30 atoms, 175 k-points, spin-polarised, 2 steps): 4 s on one H100 GPU.", "r²SCAN+U+rVV10 relaxation, 8 runs (spin-polarised): from 55 s (30 atoms, 144 k-points, 2 steps) to 2.7 min (60 atoms, 90 k-points, 2 steps) on 16 vCPUs (Intel Xeon), summing to 15 min.", "r²SCAN+U+rVV10 search for the lowest filling of the orbitals (30 atoms, 2×2×2 k-mesh, spin-polarised, light settings): 42 s on 4 vCPUs (Intel Xeon).", "r²SCAN+U+rVV10 single point with band energies, 2 runs (60 atoms, 90 k-points, spin-polarised): 4.8 min (bands at 37 k-points) and 6.5 min (bands at 89 k-points) on 16 vCPUs (Intel Xeon).", "Together these used 10 vCPU-hours and 4 s of an H100."]}}